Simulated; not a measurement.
{"formula": "C4H20MnN4Te2", "space_group": "C2/c", "property": "altermagnetism and spin splitting", "method": {"name": "r²SCAN+rVV10", "program": "dft", "known_error": "Its classing of a given order agreed with a second analysis for all 137 antiferromagnets in our tests, and r²SCAN overstated the largest splitting by 40% in the one metal that we set against photoemission (Yang et al., arXiv:2405.12575)."}, "notes": ["These values belong to the calculated collinear order, which may well not be the real one, and another order would have others.", "In the calculated order, spins are opposed in all of the Mn–Mn pairs at 5.96 Å and in none at 6.20 Å. The real crystal's pattern can be another.", "The remaining notes are on the crystal's structure and ground state.", "Without a U, the gap in r²SCAN+rVV10 of a compound with moments on an open d shell can be several times too narrow.", "r²SCAN+rVV10 can choose the wrong magnetic order, or give one to a crystal that really has none."], "caution": "Some of these results are doubtful; see the notes after them.", "structure": {"cell": {"a": 17.486, "b": 6.2, "c": 11.919, "beta": 109.7}, "sites": [["N", "8f", 0.0644, 0.2031, 0.4008], ["N", "8f", 0.106, 0.2377, 0.0497], ["H", "8f", 0.0333, 0.3439, 0.3727], ["H", "8f", 0.0585, 0.1161, 0.3253], ["H", "8f", 0.0802, 0.3783, 0.0643], ["H", "8f", 0.1159, 0.259, 0.9706], ["H", "8f", 0.1639, 0.2978, 0.5506], ["H", "8f", 0.1714, 0.3805, 0.4118], ["H", "8f", 0.1733, 0.2064, 0.2316], ["H", "8f", 0.1859, 0.1055, 0.4559], ["H", "8f", 0.2133, 0.0625, 0.1366], ["H", "8f", 0.2265, 0.3455, 0.1504], ["Mn", "4a", 0, 0, 0], ["C", "8f", 0.1512, 0.2509, 0.4577], ["C", "8f", 0.1843, 0.2131, 0.1469], ["Te", "8f", 0.0692, 0.2737, 0.7178]], "relaxed_in": "r²SCAN+rVV10", "starting_structure": "a calculated one from the Materials Project"}, "values": {"is_altermagnet": true, "largest_spin_moment_within_a_sphere_μB": 4.23, "wave_type": "d", "mean_splitting_in_the_top_1_eV_of_filled_states_eV": 0.016, "mean_splitting_in_the_bottom_1_eV_of_empty_states_eV": 0.017, "largest_splitting_in_those_filled_states_eV": 0.107, "is_clearly_below_other_sorts_of_order": false, "best_other_order_less_best_altermagnet_meV_per_magnetic_atom": -0.1}, "ground_state": {"method": "r²SCAN+rVV10", "program": "dft", "energy_above_hull_meV_per_atom": 59, "magnetic_order": "antiferromagnetic"}, "notes_on_the_results": {"notes": ["It is an altermagnet, of d-wave type. No translation or inversion takes one spin's atoms to the other's, but a twofold rotation does. So the two spins' bands are split, with a sign that changes across two surfaces through Γ. Of the orders that were searched, the best that isn't an altermagnet lies within 0.5 meV per Mn of it, which is too close to rank. That compares the best order of each sort on the structure and k-points of the search's rougher runs, and so leaves out what each gains by relaxing. The two oppose about the same shares of the near pairs of spins, so a list of orders by those shares may show them as one. An order that alternates from cell to cell is no altermagnet. For each of the 5 distinct ways to double the cell, the one that is most like this order was also run, with no atom moved from this order's own relaxed structure. The lowest of those, which alternates across the (100) planes, lies within 0.5 meV per Mn of it, which is too close to rank. The energy that is given for the best other order counts the lowest of the doubled cells too.", "The splittings leave out spin–orbit coupling, and are between each band and the same band of the other spin at its k-point. A mean splitting is over a mesh of 251 k-points that is skewed to keep off the planes where symmetry allows no splitting. The largest splitting found in the top 1 eV of the filled states is 0.11 eV, between −0.99 and −0.89 eV from the valence top, at a point near k = (0.32, 0.28, −0.32). Bands are paired in order of energy, which understates a splitting where they cross. Here k is in the reciprocal axes of the conventional cell."]}, "run_times": {"this_property": ["r²SCAN+rVV10 single point with band energies (62 atoms, 72 k-points, bands at 125 k-points, spin-polarised): 84 s on 16 vCPUs (AMD EPYC).", "r²SCAN+rVV10 single point, 6 runs (spin-polarised): from 30 s to 65 s (both of those: 124 atoms, 24 k-points) on 16 vCPUs (AMD EPYC), summing to 4.4 min.", "Together these used 93 vCPU-minutes."]}}